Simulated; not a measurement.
{"formula": "Ba2Ag2Au4Al", "space_group": "I4/mmm", "property": "plasma frequency and Fermi velocity", "method": {"name": "r²SCAN", "program": "The DFT code and BoltzTraP2 26.3.1", "known_error": "In our tests on 28 metals, its plasma frequencies missed the measured ones by 13% in the median and were mostly too high, most of all in the magnets Fe and FeSn, at 1.7 and 2.6 times the measured."}, "notes": ["BoltzTraP2 interpolated the bands from 641 irreducible k-points. The sums over the Fermi surface are at 300 K, without spin–orbit coupling. The plasma frequency is Drude's, unscreened. All electrons are taken to have one mean free path λ, which isn't calculated. Correlations that make electrons heavier are left out."], "values": {"plasma_frequency_eV": 4.8, "rms_fermi_velocity_1e5_m_per_s": 8.29, "resistivity_times_mean_free_path_1e-16_ohm_m2": 18.6, "lowest_plasma_frequency_eV": 3.92, "highest_plasma_frequency_eV": 5.18, "resistivity_times_mean_free_path_along_best_axis_1e-16_ohm_m2": 16.3, "resistivity_times_mean_free_path_along_worst_axis_1e-16_ohm_m2": 25.9}, "structure": {"cell": {"a": 7.02, "c": 8.886}, "sites": [["Ba", "4d", 0, 0.5, 0.25], ["Ag", "4e", 0, 0, 0.3134], ["Au", "8h", 0.262, 0.262, 0], ["Al", "2a", 0, 0, 0]], "relaxed_in": "r²SCAN", "starting_structure": "a calculated one from the Alexandria database"}, "ground_state": {"method": "r²SCAN", "program": "dft", "energy_above_hull_meV_per_atom": 112, "magnetic_order": "none"}, "notes_on_the_results": {"notes": ["The plasma frequency is 5.18 eV in the ab plane and 3.92 along c, with a root mean square of 4.80. On their own k-mesh, these sums have 0.31 states per eV and atom at the Fermi level.", "The resistivity times λ is 16.3 × 10⁻¹⁶ Ω m² in the ab plane and 25.9 along c, with a harmonic mean of 18.6."]}, "run_times": {"this_property": ["r²SCAN single point with band energies (9 atoms, 192 k-points, bands at 40 k-points): 31 s on 4 vCPUs (Intel Xeon).", "r²SCAN single point with band energies, 6 runs (9 atoms, 192 k-points): from 7 s (bands at 102 k-points) to 33 s (bands at 244 k-points) on 16 vCPUs, summing to 2.4 min.", "BoltzTraP2, band interpolation and Boltzmann transport, 4 runs (9 atoms, 4 bands): from 6 s (40 irreducible k-points) to 9 s (641 irreducible k-points) on 4 vCPUs (AMD EPYC), summing to 33 s.", "Together these used 43 vCPU-minutes."]}}